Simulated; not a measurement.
{"property": "migration barrier, by several methods", "host": "Ga2O3", "host_structure": "β-phase", "defect": "interstitial Sn", "charge": 2, "unpaired_electrons": 0, "definition": "The highest point of the lowest path that was found on which the guest can travel without end in at least one direction, counted from the defect's lowest form (a form is a relaxed local minimum), at a fixed charge and spin. As for diffusion in equilibrium, the path needn't pass through that form, though a guest that starts there has to get out of it first. The guest may take a host atom's site while that atom stays beside it (within 3.3 Å for the lowest form, unless the path has a lower one, and about 4.5 Å on the way, or 0.3 Å more in the larger cell). It leaves out the energy to form the defect, and any trapping at others. That path is r²SCAN's, for travel along [0 1 0]. A rough first look in r²SCAN tried the charges +4, +2 and 0. This one was taken as the lowest of those over part of the gap. It needn't be the stable one at a given Fermi level.", "in_every_method": "The structures are r²SCAN's, in fixed supercells on the host's r²SCAN lattice, and the other methods' values are at those. A method shares the doubts of those that it builds on. There is no zero-point, thermal or spin–orbit term, and the two functionals have no added dispersion term. The values are for supercells with no spin polarisation, and a state with opposite moments on two parts of the defect can be lower. A charged cell has a uniform background, and no correction, which would nearly cancel in a barrier.", "check_against_measurements": "The only measured barriers of interstitials in oxides were of H, Li and He in TiO₂, SnO₂ and In₂O₃. The methods agreed far better with each other than with those. The search can miss a lower form or path, which no later method would mend, and a measured barrier can include trapping or be along a harder direction.", "methods": [{"method": "r²SCAN", "program": "dft", "how": "Plane-wave PAW DFT, on the host's r²SCAN lattice, with the supercell fixed and all atoms free. Forms were relaxed from many starts and joined by climbing-image elastic bands, in r²SCAN at 420 eV, in 90 sites with one mean-value k-point. The search then went on from its low forms and hops in 240 sites with one mean-value k-point. In all it took 174 relaxations and 166 bands in r²SCAN. r²SCAN's barrier is from single points on the deciding structures, at 520 eV with 2×2×2 k-points. Those runs were made earlier, and aren't among the times below.", "known_error": "It missed 5 measured barriers in oxides by 0.42 eV on average (at worst 1.16 too low).", "barrier_eV": 1.14}, {"method": "HSE06", "program": "dft", "how": "r²SCAN's value, plus the change from r²SCAN to HSE06 in self-consistent single points, in 90 sites at 520 eV with one mean-value k-point.", "known_error": "It missed 5 measured barriers in oxides by 0.44 eV on average (at worst 1.17 too low).", "barrier_eV": 1.09}, {"method": "RPA+ on r²SCAN's orbitals", "program": "dft", "how": "r²SCAN's value, plus the change from r²SCAN to exact exchange with random-phase correlation and a local short-range correction, evaluated once on r²SCAN's orbitals. That is for the whole cell of 90 sites at 500 eV, without the cores' correlation, at the one k-point (½, ½, 0).", "known_error": "It missed 5 measured barriers in oxides by 0.47 eV on average (at worst 1.16 too low). Another k-point moved its change by up to 0.24 eV in a test with a small gap, and by 0.03 or less in four others.", "barrier_eV": 1.13, "each_run_with_its_scf": ["22.4 minutes on 32 vCPUs, with 24 GiB", "24.0 minutes on 32 vCPUs, with 24 GiB"]}, {"method": "RPA+ on HSE06's orbitals", "program": "dft", "how": "HSE06's value, plus the change from HSE06 to exact exchange with random-phase correlation and a local short-range correction, evaluated once on HSE06's orbitals. That is for the whole cell of 90 sites at 500 eV, without the cores' correlation, at the one k-point (½, ½, 0).", "known_error": "It missed 5 measured barriers in oxides by 0.47 eV on average (at worst 1.16 too low). Other k-points moved its change by up to 0.05 eV in five hops in Si and Ge.", "barrier_eV": 1.13, "each_run_with_its_scf": ["27.0 minutes on 32 vCPUs, with 35 GiB", "31.2 minutes on 32 vCPUs, with 35 GiB"]}, {"method": "CCSD(T) embedded in RPA+", "program": "dft", "how": "The value in RPA+ on HSE06's orbitals, plus the change when coupled cluster with singles, doubles and perturbative triples replaces it for 74 electrons on and around 1 Sn, 4 O and 3 Ga, in the same cell and at the same k-point. It keeps about 8 to 11 virtual natural orbitals for each occupied one, with an MP2 correction for more. The rest of the crystal stays in RPA+.", "known_error": "It missed 5 measured barriers in oxides by 0.46 eV on average (at worst 1.13 too low). A larger region or more virtual orbitals moved it by up to 0.03 eV in five simple closed-shell hops.", "barrier_eV": 1.12, "each_run_with_its_scf_and_rpa": ["78.8 minutes on 32 vCPUs, with 39 GiB", "86.6 minutes on 32 vCPUs, with 39 GiB"]}], "warnings_in_those_runs": {"correlation_precision": "With these settings, the correlated method runs partly below double precision."}, "structures": {"about": "r²SCAN's places in the smaller cell, in Å, of the atoms near the change, at the minimum and then at the saddle, where like atoms are paired by nearness. The saddle needn't lie beside the minimum, so the arrows needn't show a single hop, and an atom's periodic image may be nearer to the guest than the place that is shown. A star marks CCSD(T)'s region.", "unit_cell_ang": [[12.255, 0.0, 0.0], [0.0, 3.039, 0.0], [-1.386, 0.0, 5.64]], "supercell_ang": [[0.0, -9.117, 0.0], [7.513, -4.558, -5.64], [10.869, 0.0, 5.64]], "atoms": ["Sn* 0.00 0.00 0.00 → -0.19 0.28 0.99", "O* 0.36 1.92 0.60 → 0.80 1.52 -0.17", "Ga* 0.95 3.06 -0.87 → 0.97 3.16 -1.00", "Ga* 1.14 1.61 2.25 → 1.27 1.36 2.74", "Ga* 1.81 0.00 -1.64 → 1.29 0.17 -1.40", "O* -1.73 0.01 1.27 → -2.15 -0.03 1.35", "O* 0.36 -1.92 0.61 → 0.61 -1.56 0.44", "O* -1.33 0.00 -1.59 → -1.00 -0.02 -1.46", "O 1.15 1.66 -2.39 → 1.11 1.58 -2.60", "O 2.87 3.00 -0.54 → 2.87 3.06 -0.61", "O 3.18 0.01 -0.42 → 2.93 0.00 -0.55", "O 0.61 4.56 0.26 → 0.56 4.54 0.27", "Ga 1.14 -1.61 2.25 → 1.19 -1.70 2.24", "O -0.97 3.01 -1.56 → -0.96 3.05 -1.62", "O 2.11 3.11 2.41 → 2.05 2.92 2.33", "O -2.00 3.08 1.53 → -1.81 2.95 1.51", "Ga -2.79 0.00 -0.35 → -2.62 -0.04 -0.53", "O 2.03 0.00 2.25 → 2.23 -0.18 2.46", "O -0.30 1.51 3.39 → -0.36 1.58 3.59", "O -0.30 -1.50 3.39 → -0.30 -1.52 3.36", "Ga -2.30 3.06 -0.27 → -2.28 3.02 -0.29", "Ga 4.02 1.60 -0.17 → 3.85 1.56 -0.22", "Ga -2.16 1.55 2.67 → -2.31 1.58 2.79", "Ga 1.04 4.56 2.03 → 1.01 4.41 2.04", "O 1.15 -1.65 -2.39 → 1.11 -1.47 -2.29", "Ga -2.16 -1.54 2.67 → -2.24 -1.58 2.74"]}, "run_times": ["r²SCAN single point, in the DFT code, 2 runs (91 atoms): 10 to 11 s each on 16 vCPUs (AMD EPYC).", "HSE06 single point, in the DFT code, 2 runs (91 atoms): 45 to 55 s each on 16 vCPUs (AMD EPYC).", "RPA+ single point on r²SCAN's orbitals, in the DFT code, 2 runs (91 atoms): 1,347 to 1,444 s each on 32 vCPUs (AMD EPYC).", "RPA+ single point on HSE06's orbitals, in the DFT code, 2 runs (91 atoms): 1,620 to 1,873 s each on 32 vCPUs (AMD EPYC).", "CCSD(T) within RPA+ single point on HSE06's orbitals, in the DFT code, 2 runs (91 atoms): 4,730 to 5,197 s each on 32 vCPUs (AMD EPYC)."]}